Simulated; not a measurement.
{"formula": "Na2HgO2", "space_group": "I4/mmm", "property": "point defect", "of": {"defect": "interstitial H"}, "method": {"name": "HSE06 supercell at one k-point, with the atoms held where r²SCAN left them after a search in PBEsol, and corrected for its size", "program": "VASP 6.6.1, with our DFT code for the band gap and the permittivities, and pydefect 0.10.1 for the correction"}, "notes": ["Charges from +1 to −1 were calculated, in a supercell of 60 atoms whose images lie 9.8 Å apart. There, at one mean-value k-point, away from Γ, VASP relaxed ten defect structures with PBEsol, and then, with r²SCAN, the best at each charge that the defect held. A relaxation stops, often at its first step in the second functional, once it is predicted to gain under 4 meV more in the first or 8 meV in the second, and that gain is counted. One that runs out of steps may have up to 50 meV left. The size correction (after Kumagai and Oba) uses a static permittivity of 5.8 to 7.3 by axis.", "Only its likeliest places were calculated, so a lower one may have been missed. Only the nearest neighbours are listed, so longer bonds may be left out.", "The remaining notes are on the crystal's structure and ground state.", "The gap in r²SCAN is typically 20 to 30% too narrow, by our tests."], "caution": "Some of these results are doubtful; see the notes after them.", "values": {"host_band_gap_eV": 2.96, "stable_charges": null, "transition_levels": [{"charges": "+1/0", "above_valence_band_eV": null, "below_conduction_band_eV": null}, {"charges": "0/-1", "above_valence_band_eV": null, "below_conduction_band_eV": null}]}, "structure": {"cell": {"a": 3.388, "c": 13.296}, "sites": [["Na", "4e", 0, 0, 0.3229], ["Hg", "2a", 0, 0, 0], ["O", "4e", 0, 0, 0.1487]], "relaxed_in": "r²SCAN", "starting_structure": "a measured one from the Crystallography Open Database"}, "ground_state": {"method": "r²SCAN", "program": "our DFT code", "energy_above_hull_meV_per_atom": 0, "magnetic_order": "none"}, "notes_on_the_results": {"notes": ["VASP then ran HSE06 on four of the defect's structures and on the perfect cell, with the atoms held. Those are the states that were stable in r²SCAN or might become so, and the hybrid hasn't tested any other charge. The valence-band top is the perfect cell's highest level, moved by r²SCAN's step from its k-point to the true top, and the gap of 3.0 eV is HSE06's by our DFT code. These values leave out spin–orbit coupling, which narrows the ground state's gap by 0.09 eV.", "As the Fermi level rises through the gap, the defect's charge seems to go from +1 to 0, then −1. (+1/0) isn't settled: at a charge of 0, the study in r²SCAN, with self-interaction taken out, traps its electron, and the hybrid binds it less than that study does, and by under 0.6 eV if at all, on a structure from that study. Whatever that state's energy, the charges +1 and −1 cross 2.52 eV above the valence-band top and 0.44 eV below the conduction-band bottom, so the donor level is at least that deep. (0/−1) isn't settled: at a charge of 0, the study in r²SCAN, with self-interaction taken out, traps its electron, and the hybrid binds it less than that study does, and by under 0.6 eV if at all, on a structure from that study. The charge of −1 may not be stable at all, since the state at a charge of 0 may lie lower.", "Counting from the valence-band top, the study from r²SCAN's energies, in the same gap, has (+1/0) at 1.67 eV. That study's energy at a charge of 0 isn't plain r²SCAN's, whose self-interaction tends to spread a carrier. The trapped electron's energy is taken from its orbital, as calculated in the same structure without that carrier. Not all of that study's levels are settled.", "At a charge of +1, it has 1 O at 1.05 Å. At a charge of −1, it has 1 O at 0.98 Å, and one Hg atom has moved 0.9 Å away from it.", "With self-interaction taken out, the study in r²SCAN traps an electron 1.28 eV from the conduction-band bottom, at a charge of 0. Methods can differ by half an eV or more on such a carrier, even on one structure.", "In r²SCAN the lowest state at a charge of −1 came from the proton's own structure, and lies 0.41 eV below the best from the other starting structures. From +1 to that state the H stays bonded to O, and one Hg–O bond lengthens from 2.05 to 2.59 Å.", "These further numbers aren't settled. A state at a charge of 0 isn't counted, since a carrier is bound less than in r²SCAN with its self-interaction taken out. If it is counted, then by HSE06's own states, at +1, 0 and −1, (+1/0) lies 0.54 eV below the conduction-band bottom, and (0/−1) lies 0.33 eV below the conduction-band bottom.", "No starting structure put a second electron into the first one's distortion, so a state with two may lie lower than any here, which would deepen its level or add one.", "HSE06 often makes so wide a gap too narrow, by a few tenths of an eV or, in the widest, by over 2 eV, so levels may lie further from one edge or both than is given, and one just inside the true gap may be missed.", "The remaining notes are on the crystal's structure and ground state.", "Learned potentials relaxed some other structures of this formula and put them higher, and DFT didn't calculate them, so one may still be lower."], "on_the_method": {"known_error": "This sort of defect wasn't checked systematically, but donors' levels deeper than 0.1 eV were 0.3 eV from measured ones on average, and anion vacancies' 0.5 eV."}}, "run_times": {"this_property": ["Our DFT code, r²SCAN single point (5 atoms, 147 k-points): 3 s on 4 vCPUs (AMD EPYC).", "Our DFT code, HSE06 single point with band energies, 2 runs (5 atoms, 147 k-points): 14 s (bands at 1 k-point) and 19 s (bands at 2 k-points) on 16 vCPUs (AMD EPYC).", "Our DFT code, r²SCAN single point with band energies (5 atoms, 243 k-points, bands at 4 k-points): 5 s on 4 vCPUs (AMD EPYC).", "Our DFT code, r²SCAN DFPT Γ-point phonons, permittivity and Born charges with their ground state (5 atoms, 243 k-points, further k-points of its own for the field's response): 24 s on 4 vCPUs (AMD EPYC).", "pydefect, finite-size charge corrections, 19 runs: 2 to 3 s each on 4 vCPUs (AMD EPYC), summing to 48 s.", "Its runs, timed or not, include those on the perfect crystal, and the semilocal search for the defect's structures."]}}